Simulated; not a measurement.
{"formula": "K2CdCr2O8·2H2O", "space_group": "P-1", "property": "lattice thermal conductivity", "of": {"temperature_K": 300}, "method": {"name": "the phonons' Boltzmann equation with three-phonon, four-phonon and isotope scattering, and wave-like tunnelling between branches, on forces from r²SCAN", "program": "The DFT code, and phono3py 4.13, with our own scripts for the force constants, the four-phonon rates and the isotopes' scattering", "known_error": "In our test of r²SCAN near 300 K on 7 crystals with such strongly damped phonons, it was typically a factor of 1.4 from the measured value, and mostly too low. None of those was a metal or a magnet, or held hydrogen. Our first tests had four-phonon rates from the quartic constants alone. With this record's method, on r²SCAN's or r²SCAN+rVV10's forces from the DFT code, 68 crystals' conductivities near 300 K lay a median of 12% above their measured values, and missed them by a factor of 1.3 on average. Most of those have no molecular ion."}, "notes": ["The crystal is taken as perfectly ordered, and any mixing of its elements on one kind of site, as in a solid solution, would usually lower the conductivity, and greatly if their masses differ widely.", "The conductivity is a mean over directions, for the perfect lattice as it is at 0 K, whether or not that survives to this temperature.", "The force constants were fitted to the forces in 142 randomly displaced supercells, with Born charges found by perturbation theory with r²SCAN.", "The strongest bonds set the cubic forces' share, which says little of a loosely held atom.", "The carriers' medians are weighted by the heat that each mode carries, and that of the free path needn't be the product of the other two. These medians follow whichever modes still carry the heat, so more scattering can raise them.", "Branches are counted from the lowest at each wavevector.", "The phonons' mesh has 343 wavevectors, and a listed mode's share of the heat is that of all its equivalent wavevectors together. The modes nearest Γ also stand for the longer waves that the mesh misses, so their shares, and those of the lowest frequencies, depend on the mesh.", "Tunnelling between branches is in the conductivity, and is left out of the shares of the heat and of the medians.", "Hydrogen's zero-point motion is large, and its effect on the force constants is left out. In our test, r²SCAN gave LiH 1.5 times its measured conductivity, and NaH 3 times a pressed pellet's.", "An element's sites are numbered in the order in which the structure lists them.", "Wavevectors q are in the reciprocal axes of the conventional cell.", "The remaining notes are on the crystal's structure and ground state.", "In a chromate or an alkali metal's vanadate, the gap in r²SCAN can be too wide, as four were by 15 to 23% in our tests."], "caution": "Some of these results are doubtful; see the notes after them.", "structure": {"cell": {"a": 5.906, "b": 6.417, "c": 7.573, "alpha": 109.42, "beta": 96.54, "gamma": 109.66}, "sites": [["K", "2i", 0.3532, 0.7043, 0.241], ["Cd", "1a", 0, 0, 0], ["Cr", "2i", 0.3234, 0.6531, 0.7595], ["O", "2i", 0.0681, 0.9727, 0.2895], ["O", "2i", 0.1101, 0.6805, 0.8799], ["O", "2i", 0.2395, 0.366, 0.6202], ["O", "2i", 0.355, 0.8118, 0.6314], ["O", "2i", 0.4103, 0.26, 0.0829], ["H", "2i", 0.0621, 0.1474, 0.6832], ["H", "2i", 0.1254, 0.1276, 0.4016]], "relaxed_in": "r²SCAN", "starting_structure": "a calculated one from the Open Quantum Materials Database"}, "values": {"conductivity_W_per_m_K": 1.5, "conductivity_by_axis_W_per_m_K": {"a": 1.5, "b": 1.5, "c": 1.4}, "principal_conductivities_W_per_m_K": [1.2, 1.6, 1.7], "isotopically_pure_conductivity_W_per_m_K": 1.5, "conductivity_in_100_nm_grains_W_per_m_K": 1.3, "conductivity_by_axis_within_one_100_nm_grain_W_per_m_K": {"a": 1.3, "b": 1.3, "c": 1.2}, "frequency_below_which_heat_is_carried_in_100_nm_grains_cm-1": {"50%": 50, "90%": 162}, "percent_of_heat_by_the_lowest_three_branches_in_100_nm_grains": 67, "lattice_thermal_diffusivity_mm2_per_s": 0.71, "isochoric_heat_capacity_MJ_per_m3_K": 2.1, "heat_carriers": {"median_free_path_nm": 9.1, "median_speed_km_per_s": 2.0, "median_lifetime_ps": 3.9, "percent_of_heat_capacity_that_carries_half_the_heat": 1.2}, "frequency_below_which_heat_is_carried_cm-1": {"50%": 46, "90%": 143}, "percent_of_heat_by_frequency_cm-1": {"0 to 50": 56, "50 to 100": 28, "100 to 150": 7, "150 to 200": 2, "200 to 250": 1, "250 to 300": 0, "300 to 350": 1, "350 to 400": 1, "over 400": 4}, "percent_of_heat_by_branch": {"1": 28, "2": 25, "3": 18, "4": 4, "5": 3, "6": 2, "7 to 57": 19}, "modes_that_carry_the_most_heat": [{"branch": 1, "at": "q = (0, 0, 1/7)", "equivalent_wavevectors": 2, "frequency_cm-1": 12, "speed_km_per_s": 1.8, "lifetime_ps": 65, "percent_of_heat": 2.5}, {"branch": 1, "at": "q = (1/7, 0, 0)", "equivalent_wavevectors": 2, "frequency_cm-1": 16, "speed_km_per_s": 1.9, "lifetime_ps": 40, "percent_of_heat": 2.4}, {"branch": 2, "at": "q = (0, 0, 1/7)", "equivalent_wavevectors": 2, "frequency_cm-1": 17, "speed_km_per_s": 2.6, "lifetime_ps": 24, "percent_of_heat": 2.0}, {"branch": 1, "at": "q = (1/7, −1/7, 0)", "equivalent_wavevectors": 2, "frequency_cm-1": 17, "speed_km_per_s": 2.2, "lifetime_ps": 25, "percent_of_heat": 2.0}, {"branch": 3, "at": "q = (1/7, −1/7, 0)", "equivalent_wavevectors": 2, "frequency_cm-1": 46, "speed_km_per_s": 4.2, "lifetime_ps": 6.4, "percent_of_heat": 1.9}, {"branch": 3, "at": "q = (0, 0, 1/7)", "equivalent_wavevectors": 2, "frequency_cm-1": 30, "speed_km_per_s": 4.3, "lifetime_ps": 7.8, "percent_of_heat": 1.8}, {"branch": 3, "at": "q = (0, 1/7, −1/7)", "equivalent_wavevectors": 2, "frequency_cm-1": 35, "speed_km_per_s": 4.1, "lifetime_ps": 6.5, "percent_of_heat": 1.6}, {"branch": 3, "at": "q = (1/7, 0, −1/7)", "equivalent_wavevectors": 2, "frequency_cm-1": 42, "speed_km_per_s": 4.2, "lifetime_ps": 6.0, "percent_of_heat": 1.6}], "heat_capacity_weighted_anharmonic_linewidth_percent_of_frequency": 4.3, "cubic_forces_at_classical_thermal_displacements_percent_of_harmonic": 18, "four_phonon_percent_of_heat_carrying_phonons_scattering": 13, "tunnelling_percent_of_conductivity": 22}, "ground_state": {"method": "r²SCAN", "program": "dft", "energy_above_hull_meV_per_atom": 0, "magnetic_order": "none"}, "notes_on_the_results": {"notes": ["The isotopes' scattering is by Tamura's formula, with each atom's density of modes from our own sum over 17,543 wavevectors, in place of phono3py's widths.", "The four-phonon rates are our own sum of the golden rule. Beside the quartic constants, their amplitude has the cubic ones in second order, which cancel much of the quartic term where stiff bonds swing.", "Resonances, which the three-phonon rates already count, are subtracted from the four-phonon ones, and a rate that then falls below zero is set to zero.", "The direction of the lowest principal value lies 37° from c.", "The value along c is rough, since in the relaxation-time approximation it changes by 23% between a coarser mesh of phonons and this one.", "The conductivity would be 13% higher without four-phonon scattering, and unchanged in the relaxation-time approximation.", "Our own correction for the longest sound waves, which phono3py's mesh samples poorly, gives 11% of the conductivity.", "The grains' walls are taken to scatter every phonon. The conductivity in grains includes 0.33 W/(m K) of tunnelling, which was calculated again with the walls' scattering added to the modes' widths. The values by axis within one grain include tunnelling.", "Tunnelling isn't calculated again for the mean values without four-phonon scattering and with one isotope of each element, but is held at 0.33 W/(m K).", "By the fitted force constants, the lowest optical mode at Γ is 61 cm⁻¹, with 38% of its kinetic energy on K, 36% on O (12% on O4) and 25% on Cr; and the lowest mode of the waves that double the cell, at q = (0, 0, 1/2), is 30 cm⁻¹, moving the atoms mostly along a, with 33% of its kinetic energy on Cd, 31% on O, 21% on Cr and 15% on K. Under 40 cm⁻¹ the fit can be off by tens of cm⁻¹, and can hide a weak instability. A mode can be low because its atoms are heavy, so these shares needn't show which atom is held most loosely.", "At 300 K its phonons are strongly damped. Heat then also shifts their frequencies, which is left out, and can change the value by a third or more.", "A separate calculation of its harmonic spectrum, by frozen waves, found no imaginary mode at its own wavevectors."]}, "run_times": {"this_property": ["Drawing of randomly displaced supercells: 3 s on 4 vCPUs (AMD EPYC).", "r²SCAN single point, 122 runs: from 7 s (76 atoms, 4 k-points) to 22 s (95 atoms, 9 k-points) on 16 vCPUs (AMD EPYC), summing to 25 min.", "r²SCAN single point, 24 runs: from 17 s (57 atoms, 4 k-points) to 24 s (95 atoms, 2 k-points) on 4 vCPUs (AMD EPYC), summing to 8.2 min.", "r²SCAN DFPT permittivity and Born charges with their ground state (19 atoms, 48 k-points, further k-points of its own for the field's response): 18 s on 16 vCPUs (AMD EPYC).", "phono3py and our own script, phonon Boltzmann transport with three-phonon scattering and randomly sampled four-phonon processes, after a fit of force constants to given forces (19 atoms, 343 three-phonon q-points): 31 min on 16 vCPUs (AMD EPYC).", "Together these used 15 vCPU-hours."]}}